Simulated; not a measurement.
{"formula": "Yb4Rh7Sb6", "space_group": "Im-3m", "property": "plasma frequency and Fermi velocity", "method": {"name": "r²SCAN", "program": "The DFT code and BoltzTraP2 26.3.1", "known_error": "In our tests on 28 metals, its plasma frequencies missed the measured ones by 13% in the median and were mostly too high, most of all in the magnets Fe and FeSn, at 1.7 and 2.6 times the measured."}, "notes": ["BoltzTraP2 interpolated the bands from 413 irreducible k-points. The sums over the Fermi surface are at 300 K, without spin–orbit coupling. The plasma frequency is Drude's, unscreened. All electrons are taken to have one mean free path λ, which isn't calculated. Correlations that make electrons heavier are left out.", "These are the figures of the magnetic order that is given, and can change much with that order.", "The remaining notes are on the crystal's structure and ground state.", "r²SCAN binds trivalent Yb too weakly, by about 0.6 eV for each Yb atom beyond its usual error, and divalent YbCl₂ by 0.4, in our tests against measurement.", "r²SCAN puts ytterbium's filled 4f states too high, which often closes a gap, and then makes its magnetic order unreliable."], "caution": "Some of these results are doubtful; see the notes after them.", "structure": {"cell": {"a": 8.719}, "sites": [["Yb", "8c", 0.25, 0.25, 0.25], ["Rh", "2a", 0, 0, 0], ["Rh", "12d", 0.25, 0, 0.5], ["Sb", "12e", 0.3183, 0, 0]], "relaxed_in": "r²SCAN", "starting_structure": "a measured one from the Crystallography Open Database"}, "values": {"plasma_frequency_eV": 1.94, "rms_fermi_velocity_1e5_m_per_s": 1.3, "resistivity_times_mean_free_path_1e-16_ohm_m2": 24.2, "spin_polarisation_of_current_percent": 19}, "ground_state": {"method": "r²SCAN", "program": "dft", "energy_above_hull_meV_per_atom": 0, "magnetic_order": "ferromagnetic", "kind_of_order_is_decided_in_this_method": false}, "notes_on_the_results": {"notes": ["The mean plasma frequency is 1.49 eV for the majority spin and 1.24 eV for the minority spin, which add in squares. In these sums the two spins have 0.25 and 1.39 states per eV and atom, with root-mean-square velocities of 2.56 and 0.90 × 10⁵ m/s. With one relaxation time, the current's spin polarisation is 19%, in favour of the majority spin.", "r²SCAN puts ytterbium's filled 4f states too high, so the real crystal may be a semiconductor, with no Fermi surface.", "The remaining notes are on the crystal's structure and ground state.", "The magnetic order is undecided, since the lowest states are too close to rank with confidence. DFT often gives a metal weak moments that the real one lacks, so this one's may not be real.", "Spin–orbit coupling takes the ground state's density of states at the Fermi level from 1.44 to 2.20 per eV per atom. So large a change may come from a sharp peak, and is then unreliable.", "Its moment on Yb probably comes from its 4f states lying too high, since divalent Yb has none."]}, "run_times": {"this_property": ["r²SCAN single point with band energies, 14 runs (17 atoms, 7×7×7 k-mesh, spin-polarised): from 83 s (bands at 72 k-points) to 2.7 min (bands at 207 k-points) on 16 vCPUs (AMD EPYC), summing to 30 min.", "BoltzTraP2, band interpolation and Boltzmann transport, 5 runs (17 atoms, 40 bands): from 8 s (16 irreducible k-points) to 19 s (413 irreducible k-points) on 4 vCPUs (Intel Xeon), summing to 56 s.", "Together these used 8.0 vCPU-hours."]}}